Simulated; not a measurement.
{"formula": "TaNbWMo3", "space_group": "P2_1/m", "property": "relaxed structure and formation energy", "method": {"name": "r²SCAN", "program": "dft", "known_error": "On alloys and other crystals with few anions or none in our tests, it missed measured formation enthalpies by 0.05 eV per atom and volumes by 1.5% on average. Its competing phases and elements may have used any of our builds. Put on one zero, their energies agreed within 0.13 meV per atom in nine of ten, but about one magnetic run in fifty ended in another state."}, "notes": ["A learned potential took the relaxation's first steps, and DFT finished it. No distortion of lower symmetry was looked for, except any that an order of spins or orbitals brings, so the crystal may be unstable against one.", "The values with spin–orbit coupling rest on a further run, with no atom moved. All the others leave it out.", "The hull is built from a list of measured and predicted phases of these elements, in the same method. Most of those were relaxed by a learned potential and then loosely by DFT, which in a few left the potential's cell as it was.", "In our tests the cohesive energies of 22 transition metals missed by 0.4 eV per atom on average, and a compound carries its elements' errors in proportion.", "The states at the Fermi level are averaged over about 0.1 eV.", "A label such as Mo1 counts that element's sites, in the structure's order.", "The formation energy is relative to bcc Ta, bcc Nb, bcc W and bcc Mo.", "Our list of phases has no other structure of this formula, so none was compared."], "values": {"formation_energy_eV_per_atom": -0.099, "energy_above_hull_meV_per_atom": 47, "cohesive_energy_eV_per_atom": 6.64, "band_gap_eV": 0.0, "states_at_fermi_level_per_eV_per_atom": 0.47, "unenhanced_sommerfeld_coefficient_mJ_per_K2_per_mol_of_atoms": 1.11, "density_g_per_cm3": 12.61, "volume_Å3_per_atom": 16.37, "magnetic_order": "none", "formation_energy_with_spin_orbit_eV_per_atom": -0.097, "band_gap_with_spin_orbit_eV": 0.0, "states_at_fermi_level_with_spin_orbit_per_eV_per_atom": 0.47, "dimensions_of_bonding": 3, "is_polar": false, "nearest_neighbours_Å": {"Mo–Mo": 2.7, "W–W": 2.72, "Nb–Mo": 2.77, "Ta–Mo": 2.77}, "neighbours": {"Ta": "8 Mo at 2.77 to 3.16 Å, 3 Nb (2 at 2.83 and 1 at 3.22 Å), 2 Ta at 3.19 Å and 1 W at 3.22 Å", "Nb": "5 Mo (2 at 2.77 and 3 at 3.16 to 3.31 Å), 2 W at 2.77 Å, 4 Nb (2 at 2.82 and 2 at 3.19 Å) and 3 Ta (2 at 2.83 and 1 at 3.22 Å)", "W": "4 W (2 at 2.72 and 2 at 3.19 Å), 7 Mo (4 at 2.75 to 2.78 and 3 at 3.15 to 3.23 Å), 2 Nb at 2.77 Å and 1 Ta at 3.22 Å", "Mo1": "8 Mo (4 at 2.72 to 2.77 and 4 at 3.19 to 3.22 Å), 3 W (2 at 2.75 and 1 at 3.15 Å), 2 Ta at 2.77 Å and 1 Nb at 3.16 Å", "Mo2": "7 Mo (4 at 2.72 to 2.77 and 3 at 3.19 to 3.22 Å), 3 Ta (2 at 2.77 and 1 at 3.14 Å), 3 W (2 at 2.78 and 1 at 3.16 Å) and 1 Nb at 3.24 Å", "Mo3": "7 Mo (4 at 2.70 to 2.77 and 3 at 3.19 to 3.22 Å), 3 Nb (2 at 2.77 and 1 at 3.31 Å), 3 Ta (2 at 2.82 and 1 at 3.16 Å) and 1 W at 3.23 Å"}, "lowest_mixture_of_other_formulas": [{"formula": "NbWMo2", "space_group": "Fm-3m", "share_of_atoms": 0.4, "formation_energy_eV_per_atom": -0.107, "structure_is_from": "OQMD"}, {"formula": "Ta2Mo3", "space_group": "I4/mmm", "share_of_atoms": 0.333, "formation_energy_eV_per_atom": -0.199, "structure_is_from": "Alexandria"}, {"formula": "Nb3W2Mo3", "space_group": "Immm", "share_of_atoms": 0.178, "formation_energy_eV_per_atom": -0.117, "structure_is_by_analogy": true}, {"formula": "Ta3W2Mo3", "space_group": "Immm", "share_of_atoms": 0.089, "formation_energy_eV_per_atom": -0.181, "structure_is_by_analogy": true}], "energy_above_that_mixture_meV_per_atom": 47}, "structure": {"cell": {"a": 7.167, "b": 3.192, "c": 9.053, "beta": 108.48}, "sites": [["Ta", "2e", 0.164, 0.25, 0.2881], ["Nb", "2e", 0.4929, 0.25, 0.6264], ["W", "2e", 0.5006, 0.25, 0.1216], ["Mo", "2e", 0.1691, 0.25, 0.7953], ["Mo", "2e", 0.8337, 0.25, 0.962], ["Mo", "2e", 0.8398, 0.25, 0.4566]], "relaxed_in": "r²SCAN", "before_relaxation": {"source": "a calculated one from the Alexandria database", "space_group": "P2_1/m", "cell": {"a": 7.183, "b": 3.211, "c": 9.094, "beta": 108.43}, "sites": [["Ta", "2e", 0.1639, 0.25, 0.2883], ["Nb", "2e", 0.4932, 0.25, 0.6266], ["W", "2e", 0.5005, 0.25, 0.1214], ["Mo", "2e", 0.1687, 0.25, 0.7949], ["Mo", "2e", 0.834, 0.25, 0.9618], ["Mo", "2e", 0.8394, 0.25, 0.4567]]}}, "notes_on_the_results": {"notes": ["No lower state came from starting with parallel spins."]}, "run_times": {"relaxation_and_ground_state": ["The learned potential PET-MAD, first guess at the structure, which DFT may not use (12 atoms): 11 s on 4 vCPUs (AMD EPYC).", "r²SCAN single point, 2 runs (12 atoms): 16 s (160 k-points, light settings) and 18 s (48 k-points, spin-polarised) on 4 vCPUs (AMD EPYC).", "r²SCAN single point, 3 runs (12 atoms): from 11 s (160 k-points, spin-polarised, light settings) to 15 s (480 k-points) on 16 vCPUs (AMD EPYC), summing to 37 s.", "r²SCAN relaxation, 2 runs (12 atoms): 18 s (192 k-points, 7 steps) and 26 s (480 k-points, 5 steps) on 16 vCPUs (AMD EPYC).", "r²SCAN single point with band energies (12 atoms, 216 k-points, bands at 324 k-points): 21 s on 16 vCPUs (AMD EPYC).", "r²SCAN single point with density of states (12 atoms, 108 k-points, 864-point k-mesh for the density of states): 12 s on 16 vCPUs (AMD EPYC).", "r²SCAN+SOC single point with density of states (12 atoms, 108 k-points, 864-point k-mesh for the density of states): 50 s on 16 vCPUs (AMD EPYC).", "Together these used 47 vCPU-minutes."]}}